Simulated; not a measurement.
{"formula": "BaF2", "space_group": "Pnma", "property": "point defect", "of": {"defect": "Na on Ba's site"}, "method": {"name": "DD-RSH-CAM supercell at one k-point, with the atoms held where r²SCAN left them after a search in PBEsol, and corrected for its size", "program": "VASP 6.6.1, with our DFT code for the band gap and the permittivities, and pydefect 0.10.1 for the correction", "known_error": "Four deep acceptors' levels were 0.4 to 1.2 eV deeper than measured."}, "notes": ["Charges from +3 to −1 were calculated, in a supercell of 48 atoms whose images lie 10.4 Å apart. There, at one mean-value k-point, away from Γ, VASP relaxed 16 defect structures with PBEsol, and then, with r²SCAN, the best at each charge that the defect held. A relaxation stops, often at its first step in the second functional, once it is predicted to gain under 4 meV more in the first or 8 meV in the second, and that gain is counted. One that runs out of steps may have up to 50 meV left. The size correction (after Kumagai and Oba) uses a static permittivity of 10.1 to 11.3 by axis.", "VASP then ran DD-RSH-CAM on four of the defect's structures and on the perfect cell, with the atoms held. Those are the states that were stable in r²SCAN or might become so, and the hybrid hasn't tested any other charge. The valence-band top is the perfect cell's highest level, moved by r²SCAN's step from its k-point to the true top, and the gap of 12.5 eV is DD-RSH-CAM's by our DFT code. DD-RSH-CAM's share of exact exchange falls from 100% at short range to 41% at long range, which is the inverse of the crystal's electronic permittivity, and is half way between at 0.3 Å.", "This Na has no valence electron left to give once the defect's charge is −1, so at +1 the further holes are on the host's atoms. Only the nearest neighbours are listed, so longer bonds may be left out.", "The remaining notes are on the crystal's structure and ground state.", "A real form can lie above another if it is made at high pressure or temperature. DFT can also misrank two forms, as r²SCAN puts rutile above anatase, and hcp Co above bcc.", "The gap of a halide in r²SCAN is typically 25 to 35% too narrow, by our tests."], "caution": "Some of these results are doubtful; see the notes after them.", "structure": {"cell": {"a": 6.692, "b": 4.042, "c": 7.929}, "sites": [["Ba", "4c", 0.2492, 0.25, 0.1161], ["F", "4c", 0.3578, 0.25, 0.4308], ["F", "4c", 0.4699, 0.25, 0.8305]], "relaxed_in": "r²SCAN", "starting_structure": "a calculated one from the Materials Project"}, "values": {"host_band_gap_eV": 12.54, "stable_charges": [1, 0, -1], "further_charges_may_be_stable": true, "transition_levels": [{"charges": "+1/0", "above_valence_band_eV": 1.92, "below_conduction_band_eV": 10.62}, {"charges": "0/-1", "above_valence_band_eV": 3.49, "below_conduction_band_eV": 9.05}]}, "ground_state": {"method": "r²SCAN", "program": "our DFT code", "energy_above_hull_meV_per_atom": 20, "magnetic_order": "none"}, "notes_on_the_results": {"notes": ["As the Fermi level rises through the gap, the defect's charge goes from +1 to 0, then −1. (+1/0) lies 1.92 eV above the valence-band top and 10.62 eV below the conduction-band bottom. (0/−1) lies 3.49 eV above the valence-band top and 9.05 eV below the conduction-band bottom.", "Counting from the valence-band top, the study from r²SCAN's energies, in HSE06's gap of 9.1 eV, has (0/−1) at 2.38 eV. That puts (0/−1) 6.74 eV below HSE06's conduction-band bottom. That study's energy at a charge of 0 isn't plain r²SCAN's, whose self-interaction tends to spread a carrier. The trapped hole's energy is taken from its orbital, as calculated in the same structure without that carrier.", "At a charge of −1, it has 4 F at 2.20 to 2.39 Å, where Ba had 9 F at 2.60 to 3.02 Å (of which 5 F are now 3.07 to 3.49 Å away), and lies 0.6 Å off the site. At a charge of 0, with one unpaired electron and 99% of the atoms' spin on two F, it has 7 F at 2.26 to 3.22 Å, where Ba had 9 F at 2.60 to 3.02 Å (of which 2 F are now 3.12 to 3.47 Å away), and lies 0.4 Å off the site. At a charge of +1, it has 6 F at 2.17 to 2.67 Å, where Ba had 9 F at 2.60 to 3.02 Å (of which 3 F are now 3.40 to 3.68 Å away), and lies 0.8 Å off the site, and one F atom has moved 2.1 Å off its site, and two F have formed a bond of 1.68 Å.", "At a charge of +1, DD-RSH-CAM leaves a force of 2.2 eV/Å, net of any in the perfect cell, on an atom, so that state might gain up to some tenths of an eV by relaxing. With self-interaction taken out, the study in r²SCAN traps a hole 2.38 eV from the valence-band top, at a charge of 0. Methods can differ by half an eV or more on such a carrier, even on one structure.", "No starting structure put a second hole into the first one's distortion, so a state with two may lie lower than any here, which would deepen its level or add one.", "In the study in r²SCAN, the last hole at a charge of +1 is bound hardly more deeply, if at all, than one that traps itself in the perfect crystal, which gains 1.56 eV with its self-interaction avoided. So it may belong or pass to the host, and that charge may not be stable. In our tests on seven alkali halides, DD-RSH-CAM's gap was within 0.45 eV of the measured one in five, and 0.8 and 1.3 eV too wide in the two fluorides. So this gap may be too wide, and levels may lie nearer one edge or both than is given.", "The remaining notes are on the crystal's structure and ground state.", "The crystal lies 20 meV per atom above another structure of this formula, a measured one (COD 9009004) in space group Fm-3m."]}, "run_times": {"this_property": ["Our DFT code, r²SCAN DFPT permittivity and Born charges with their ground state (12 atoms, 54 k-points, further k-points of its own for the field's response): 8 s on 16 vCPUs (AMD EPYC).", "Our DFT code, RPA@r²SCAN dielectric matrix at one q-point with its ground state (12 atoms, 2 k-points, 895 empty bands, 150 eV screening cutoff): 12 s on 16 vCPUs (AMD EPYC).", "Our DFT code, DD-RSH-CAM single point (12 atoms, 45 k-points): 35 s on 16 vCPUs (AMD EPYC).", "Our DFT code, r²SCAN single point (12 atoms, 54 k-points): 9 s on 4 vCPUs (AMD EPYC).", "Our DFT code, HSE06 single point (12 atoms, 45 k-points): 27 s on 16 vCPUs (AMD EPYC).", "Our DFT code, r²SCAN single point with band energies (12 atoms, 108 k-points, bands at 4 k-points): 12 s on 4 vCPUs (AMD EPYC).", "Our DFT code, r²SCAN DFPT Γ-point phonons, permittivity and Born charges with their ground state (12 atoms, 54 k-points, further k-points of its own for the field's response): 25 s on 16 vCPUs (AMD EPYC).", "pydefect, finite-size charge corrections, 26 runs: 1 to 4 s each on 4 vCPUs (AMD EPYC), summing to 58 s.", "Its runs, timed or not, include those on the perfect crystal, and the semilocal search for the defect's structures."]}}